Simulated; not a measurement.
{"formula": "Ir2O2F3", "space_group": "C2/c", "property": "Mössbauer parameters", "of": {"nucleus": "193Ir"}, "method": {"name": "r²SCAN", "program": "dft", "known_error": "These runs use the DFT code's usual PAW data, as the ground state did."}, "notes": ["The hyperfine field rests on the calculated magnetic order, leaves out its orbital and dipolar parts, which can be as large, and isn't given as a value. It has hardly been tested at this nucleus, and may be several times off.", "Spin–orbit coupling is left out, which can move the gradients at and beside Ir. In our tests it moved some heavy elements' by next to nothing, and Bi's in Bi₂Se₃ by over half.", "The gradients are those of the magnetic state, whose order, uneven filling of the orbitals or slight distortion can give a site a gradient or an asymmetry that the structure's symmetry forbids.", "The remaining notes are on the crystal's structure and ground state.", "Without a U, r²SCAN can turn an insulating oxide or halide with moments into a metal.", "r²SCAN can give a metal moments that are too large, or that the real one lacks, and can choose the wrong order."], "caution": "The crystal's structure or ground state is in some doubt; see the notes after the results.", "values": {"sites": {"Ir": {"isomer_shift_mm_per_s": -2.01, "quadrupole_splitting_mm_per_s": 1.15, "Vzz_1e21_V_per_m2": 6.89, "asymmetry": 0.72, "Vzz_axis": "at 87° to its shortest bond (to O)", "contact_hyperfine_field_T": null}}}, "structure": {"cell": {"a": 12.505, "b": 4.675, "c": 5.495, "beta": 99.14}, "sites": [["Ir", "8f", 0.1514, 0.2395, 0.2944], ["O", "8f", 0.2034, 0.089, 0.629], ["F", "4e", 0, 0.063, 0.25], ["F", "8f", 0.0964, 0.4161, 0.9585]], "relaxed_in": "r²SCAN", "starting_structure": "a guess, made by putting other elements into another crystal's structure, and relaxing or resizing it with learned potentials"}, "ground_state": {"method": "r²SCAN", "program": "dft", "energy_above_hull_meV_per_atom": 0, "magnetic_order": "antiferromagnetic", "kind_of_order_is_decided_in_this_method": false}, "notes_on_the_results": {"notes": ["The parameters are for atoms at rest. Velocities are for the γ ray of 73 keV. The splitting has the sign of eQVzz, for the ground level's tabulated quadrupole moment Q of +751 mb (Stone, IAEA, INDC(NDS)-0833, 2021).", "At Ir the calculation gives a contact hyperfine field of size 10.2 T.", "By Löwdin's projections in the DFT code, Ir's d orbitals hold 7.08 electrons, and dxy + dx²−y² − (dxz + dyz)/2 − dz² is −0.07, with z along the axis of Vzz. These counts move charge from anions to cations, so they compare only between sites with like neighbours, and to about 0.03 electron. A positive imbalance makes Vzz more positive, but uneven p orbitals, which aren't counted, often outweigh it.", "The isomer shift is against Ir metal, from the density at the nucleus by a straight line that is fitted to the measured shifts of 7 sites. So few sites make the known error itself unsure, and five of them are complex ions, which we calculated in salts of our own choice.", "The remaining notes are on the crystal's structure and ground state.", "The magnetic order is undecided, since the lowest states are too close to rank with confidence.", "Spin–orbit coupling takes the ground state's density of states at the Fermi level from 0.34 to 0.48 per eV per atom.", "Spin–orbit coupling takes the ground state's largest spin moment from 0.16 to 0.07 μB."]}, "run_times": {"this_property": ["r²SCAN single point with electric field gradients (28 atoms, 320 k-points, spin-polarised): 2.7 min on 16 vCPUs (Intel Xeon).", "r²SCAN single point with electric field gradients on a coarser k-mesh as a check (28 atoms, 168 k-points, spin-polarised): 54 s on 16 vCPUs (Intel Xeon).", "r²SCAN single point (28 atoms, 336 k-points, spin-polarised): 82 s on 16 vCPUs (AMD EPYC).", "Together these used 80 vCPU-minutes."]}}